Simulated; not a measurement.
{"property": "core-level binding energies and their shifts (XPS)", "surface": "bare Ge(100), with buckled dimers (p(2×2))", "species": "acetone (acetone), adsorbed whole. Its O is bonded to 1 Ge of the surface; 1 of its C is bonded to 1 Ge of the surface.", "structure_from": "r²SCAN+rVV10 in our DFT code relaxed it, after a search with a learned potential. It's the lowest structure found in which the adsorbate stays whole, and its reactions, which may lead lower, weren't searched for. In that functional it lies at -1.06 eV from the clean slab and the free adsorbate.", "slab": "The slab was cut from the bulk crystal, with 7 atomic layers and an H-capped back. The lowest 2 layers and their H are held. Here its cell has 56 Ge, 22 H, 3 C and O in all, on 1.28 nm², which makes 0.78 of the added species per nm². The p(2×2) buckling stands in for the real face's closely related c(4×2).", "definition": "A binding energy is the energy that takes one electron out of that atom's core shell, with the other electrons relaxed and the nuclei held, as in the main line of an X-ray photoelectron spectrum (XPS). It counts from the clean face's vacuum level, with the substrate's own lines held where they are on the clean face, as spectra are aligned in practice. A measured spectrum counts from the sample's Fermi level, and so lies several eV lower, so it's the distances between the lines here, the substrate's included, that compare with one. A shift is this line less the other, so that a positive one is a higher binding energy. Its initial-state part is the change in the depth of the shell's Kohn–Sham level without a hole, and its final-state part is the rest, which is negative where the hole is better screened. Satellites, multiplets and vibrations are left out.", "method": "Plane-wave PAW DFT in VASP 6.6.1, in r²SCAN, HSE06 and PBEsol, all on that one structure, with a cutoff of 450 eV, real-space projectors, Gaussian smearing of 0.05 eV, a shifted 2×2 mesh, and the Coulomb kernel cut off across the vacuum. The PAW files are Ge_d, H, C and O. Each energy is the difference of two self-consistent total energies, with and without the hole (ΔSCF). The hole is spherical and has no spin, and the rest of the core is frozen. The runs have no spin. The electron leaves the slab. Our own classical correction turns the thin slab, with a hole in every cell, into a thick solid with one hole. It treats the hole as a charge in a layered dielectric (after Komsa and Pasquarello, Phys. Rev. Lett. 110, 095505, 2013), whose permittivity is the slab's own answer to a field in r²SCAN. With a hole the bands' fillings are held, with few or no empty bands, so VASP's warnings of too few bands and of their order are expected. The energy is minimised until a step gains under 3 meV, or for at most 16 steps (twice, if those still gain over 30), in PBEsol from the ground state's orbitals, and then in each other functional from the last one's. That aims at the state which grows out of the ground state, though where the hole pulls an empty level down, electrons can drift into it. Ge's 3d shell is in the valence, so a hole in its 3p shell stands in for one in 3d. HSE06 took one point of that mesh, plus r²SCAN's change from there to the whole mesh. Charges are Bader's, from critic2, and count the hole's own. They're only a rough guide to a shift, since a hole makes its atom's basin swell, and the border between two atoms of one element moves easily. So a species' gain of Bader electrons overstates what the hole draws from the slab, most of all where its atom is bonded to the surface. A bond here is a distance within about 0.4 Å of the sum of two covalent radii.", "scale": "The calculation gives only differences, so each functional is made to match one measured line of each element, which no shift depends on: O 1s at 539.9 eV in H2O gas (as given by Ozaki et al., 2016); C 1s at 290.84 eV in CH4 gas (as given by Wang and Chong, 2025); Ge 3d5/2 at 36.85 eV in GeH4 gas (our estimate from the unresolved doublet's 36.9 eV in Perry and Jolly, 1973, on a later calibration).", "known_errors": "Our lab check was on bare and ended faces of Si, Ge, diamond and SiC, small organic molecules on Si and Ge, and bare III–V faces. r²SCAN missed 31 measured shifts between two lines of one element in one sample by 0.12 eV on average, or 25% of their mean size (HSE06 by 0.12 eV and PBEsol by 0.14 eV), and by 0.6 at most, and had the right sign in 24 of the 25 of 0.2 eV or more. It missed 6 distances between lines of unlike elements by 0.17 eV on average, or 0.06% (HSE06 by 0.16 eV and PBEsol by 0.24 eV), and by 0.3 at most. In a change of those from one species or surface to another it missed by 0.23 eV, or 25% of the changes' mean size. That met our own marks. On the molecules by which we chose the PAW files, r²SCAN's shifts differed on average from those of all-electron PySCF, whose whole core relaxes, by 0.03 eV for O (2%; 8 molecules; 0.05 eV in the final-state part alone), 0.05 eV for C (1%; 10 molecules; 0.03 eV in the final-state part alone) and 0.04 eV for Ge (1%; 5 molecules; 0.10 eV in the final-state part alone). In tests on a few insulators and semiconductors, a line moved by 0.03 eV on average and 0.16 at most with the holes twice as far apart, at the same coverage (21 holes, in PBEsol); by 0.03 eV on average and 0.10 at most with a thicker slab (9 holes, in PBEsol); by 0.01 eV on average and 0.08 at most with a finer k-mesh (15 holes, in PBEsol); by 0.03 eV on average and 0.13 at most with a cutoff of 600 eV and exact projectors (9 holes, in r²SCAN). No shift of a surface species from a free molecule was checked against measurements, and such a one also has the error of the face's vacuum level. The lines are for this coverage, and include the field of the species in the other cells. In three PBEsol tests outside metals, a quarter of the coverage moved a line by 0.14 to 0.37 eV, or 14 to 27% of the species' change to the vacuum level. A line also depends on its structure: bonds 0.02 Å shorter moved one molecule's Hf 4f by 0.22 eV.", "substrate": {"about": "Its own lines are of a hole on one atom near the clean slab's middle, which is only 4 Å under its outermost atoms, moved by their initial-state shifts to the mean of that element's atoms there.", "binding_energy_eV": {"Ge 3d5/2": {"r²SCAN": 33.8, "HSE06": 33.82, "PBEsol": 33.82}}, "standard_deviation_of_those_atoms'_levels_in_r²SCAN_eV": {"Ge": 0.07}, "electronic_permittivity_in_the_slab's_middle_in_r²SCAN": 15.9, "change_of_the_vacuum_level_from_the_clean_face's_in_r²SCAN_eV": -0.12}, "lines": [{"line": "O 1s", "atom": "O1", "which_is": "O in acetone, bonded to C, and to Ge of the surface", "atoms_like_it_with_itself": 1, "bond_lengths_ang": {"C": [1.42], "surface Ge": [1.85]}, "height_over_the_clean_face's_outermost_heavy_atom_ang": 1.2, "binding_energy_eV": {"r²SCAN": 535.11, "HSE06": 535.02, "PBEsol": 535.24}, "shifts": [{"from": "free acetone's O bonded to C", "eV": {"r²SCAN": -2.67, "HSE06": -2.78, "PBEsol": -2.64}, "initial-state_part_in_r²SCAN_eV": 0.41, "final-state_part_in_r²SCAN_eV": -3.08}], "in_r²SCAN": {"bader_charge_without_and_with_the_hole_e": [-1.15, -0.71], "species'_gain_of_bader_electrons_with_the_hole": 0.48, "correction_for_the_hole's_images_already_included_eV": 2.41}}, {"line": "C 1s", "atom": "C2", "which_is": "C in acetone, bonded to O and 2 C, and to Ge of the surface", "atoms_like_it_with_itself": 1, "bond_lengths_ang": {"O": [1.42], "C": [1.51, 1.51], "surface Ge": [2.09]}, "height_over_the_clean_face's_outermost_heavy_atom_ang": 1.5, "binding_energy_eV": {"r²SCAN": 289.91, "HSE06": 289.92, "PBEsol": 290.01}, "shifts": [{"from": "free acetone's C bonded to O and 2 C", "eV": {"r²SCAN": -3.79, "HSE06": -3.91, "PBEsol": -3.69}, "initial-state_part_in_r²SCAN_eV": -0.27, "final-state_part_in_r²SCAN_eV": -3.52}], "in_r²SCAN": {"bader_charge_without_and_with_the_hole_e": [0.35, -0.61], "species'_gain_of_bader_electrons_with_the_hole": 0.64, "correction_for_the_hole's_images_already_included_eV": 2.45}}, {"line": "C 1s", "atom": "C3", "which_is": "C in acetone, bonded to 3 H and C", "atoms_like_it_with_itself": 2, "bond_lengths_ang": {"H": [1.09, 1.09, 1.1], "C": [1.51]}, "height_over_the_clean_face's_outermost_heavy_atom_ang": 2.2, "binding_energy_eV": {"r²SCAN": 289.1, "HSE06": 289.07, "PBEsol": 289.08}, "shifts": [{"from": "free acetone's C bonded to 3 H and C", "eV": {"r²SCAN": -2.02, "HSE06": -2.1, "PBEsol": -2.05}, "initial-state_part_in_r²SCAN_eV": -0.01, "final-state_part_in_r²SCAN_eV": -2.01}], "in_r²SCAN": {"bader_charge_without_and_with_the_hole_e": [0.09, -1.11], "species'_gain_of_bader_electrons_with_the_hole": 0.32, "correction_for_the_hole's_images_already_included_eV": 2.69}}, {"line": "Ge 3d5/2", "atom": "Ge4", "which_is": "surface Ge bonded to 3 Ge, and to O of the species", "atoms_like_it_with_itself": 1, "bond_lengths_ang": {"Ge": [2.45, 2.46, 2.46], "species O": [1.85]}, "height_over_the_clean_face's_outermost_heavy_atom_ang": -0.6, "binding_energy_eV": {"r²SCAN": 33.9, "HSE06": 33.94, "PBEsol": 33.92}, "shifts": [{"from": "the substrate's own line", "eV": {"r²SCAN": 0.11, "HSE06": 0.12, "PBEsol": 0.09}, "initial-state_part_in_r²SCAN_eV": -0.07, "final-state_part_in_r²SCAN_eV": 0.18}], "in_r²SCAN": {"bader_charge_without_and_with_the_hole_e": [0.52, 0.31], "correction_for_the_hole's_images_already_included_eV": 2.21}}, {"line": "Ge 3d5/2", "atom": "Ge5", "which_is": "surface Ge bonded to 3 Ge, and to C of the species", "atoms_like_it_with_itself": 1, "bond_lengths_ang": {"Ge": [2.44, 2.44, 2.45], "species C": [2.09]}, "height_over_the_clean_face's_outermost_heavy_atom_ang": -0.5, "binding_energy_eV": {"r²SCAN": 33.6, "HSE06": 33.65, "PBEsol": 33.64}, "shifts": [{"from": "the substrate's own line", "eV": {"r²SCAN": -0.2, "HSE06": -0.18, "PBEsol": -0.18}, "initial-state_part_in_r²SCAN_eV": -0.23, "final-state_part_in_r²SCAN_eV": 0.03}], "in_r²SCAN": {"bader_charge_without_and_with_the_hole_e": [0.24, -0.09], "correction_for_the_hole's_images_already_included_eV": 2.21}}], "agreement_of_the_functionals": {"shifts_whose_sign_they_agree_on": 4, "shifts_whose_sign_they_disagree_on": 0, "other_shifts_within_0.1_eV_of_zero_in_one_or_more": 1, "their_mean_span": "0.10 eV, or 5% of the shifts' mean size"}, "clean_face's_top_atoms'_binding_energies_in_r²SCAN_eV": ["Ge bonded to 3 Ge, 0.0 Å deep: 33.29", "Ge bonded to 4 Ge, 1.6 Å deep: 33.65", "Ge bonded to 3 Ge, 0.8 Å deep: 33.86"], "structure": {"about": "In Å, with z along the outward normal. The atoms with lines are numbered, and the rest of the species and the slab's nearest atoms follow.", "cell_ang": [[11.313, 0.0, 0.0], [0.0, 11.313, 0.0], [0.0, 0.0, 23.0]], "atoms": ["O1 0.00 0.00 0.00", "C2 0.99 -0.99 0.24", "C3 0.38 -2.17 0.97", "Ge4 -0.24 0.24 -1.82", "Ge5 1.49 -1.49 -1.72", "C 2.17 -0.38 0.97", "H 1.83 0.01 1.93", "H 2.95 -1.13 1.15", "H 2.60 0.45 0.40", "H 1.12 -2.95 1.15", "H -0.45 -2.60 0.40", "H -0.01 -1.83 1.93", "Ge 0.61 -3.45 -2.89", "Ge 3.45 -0.61 -2.89", "Ge -2.22 -0.81 -2.82", "Ge 0.80 2.22 -2.82", "Ge -1.53 -4.21 -2.03", "Ge 4.21 1.53 -2.02", "Ge -3.19 -2.49 -1.21", "Ge 2.48 3.19 -1.21", "Ge -0.80 -2.05 -4.41", "Ge 2.05 0.80 -4.41"]}, "run_times": ["the ground state of a slab in VASP, in PBEsol and then r²SCAN, with its answer to a field (82 atoms): 764 s on 16 vCPUs (Intel Xeon).", "the ground state of a slab in VASP, in PBEsol and then r²SCAN and then HSE06 (82 atoms): 2,951 s on 16 vCPUs (AMD EPYC).", "a core hole of a slab in VASP, in PBEsol and then r²SCAN, 5 runs (82 atoms): 483 to 679 s each on 16 vCPUs (AMD EPYC, Intel Xeon).", "a core hole of a slab in VASP, in PBEsol and then r²SCAN and then HSE06, 5 runs (82 atoms): 1,574 to 2,335 s each on 16 vCPUs (AMD EPYC, Intel Xeon)."]}